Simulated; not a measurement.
{"formula": "CoAg3Zn4", "space_group": "P4/mmm", "property": "Bader charges", "method": {"name": "r²SCAN, with Bader's analysis of the density", "program": "our DFT code", "known_error": "In our tests on over 100 crystals, our DFT code's and VASP's mean charges of an element differed by 0.01 e in the median, and by about 0.3 e at most, in perchlorates, where our DFT code's match a calculation with all the electrons."}, "notes": ["Sites are numbered by element in the order of the structure's list, and are given only where an element's atoms differ by 0.05 e or more.", "A Bader charge is not an oxidation state: in a salt it's usually smaller, and in an alloy it also counts how the atoms share the space.", "Our own script averages the atoms' charges, and gives any maximum of the density on a bond between two like atoms of a non-metal or metalloid to those atoms.", "Electrons between the atoms, as in an electride, count as an atom's unless the density has a maximum there.", "The remaining notes are on the crystal's structure and ground state.", "r²SCAN puts the magnetic metals Cr, Fe and Co too low in energy beside many of their compounds, so one that has been made can seem unstable, most of all where that element is among its competing phases.", "r²SCAN can give a metal moments that are too large, or that the real one lacks, and can choose the wrong order."], "values": {"mean_charges_e": {"Co": -0.11, "Ag": -0.27, "Zn": 0.23}, "charges_of_unlike_sites_e": {"Zn1": 0.18, "Zn2": 0.28}, "mean_basin_volumes_Å3": {"Co": 12.7, "Ag": 17.6, "Zn": 12.9}}, "structure": {"cell": {"a": 2.977, "c": 13.229}, "sites": [["Co", "1a", 0, 0, 0], ["Ag", "1b", 0, 0, 0.5], ["Ag", "2g", 0, 0, 0.2352], ["Zn", "2h", 0.5, 0.5, 0.1022], ["Zn", "2h", 0.5, 0.5, 0.3677]], "relaxed_in": "r²SCAN", "starting_structure": "a calculated one from the Alexandria database"}, "ground_state": {"method": "r²SCAN", "program": "our DFT code", "energy_above_hull_meV_per_atom": 38, "magnetic_order": "antiferromagnetic"}, "run_times": {"this_property": ["Our DFT code, r²SCAN single point with Bader charges (16 atoms, 400 k-points, spin-polarised): 34 s on 16 vCPUs (AMD EPYC)."]}}